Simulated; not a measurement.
{"formula": "MoTe2", "space_group": "P-6m2", "property": "one free layer's structure and bands, and the energy to peel it off the crystal", "method": {"name": "r²SCAN+rVV10, with HSE06 for the gap that is marked so", "program": "dft", "known_error": "In our tests its exfoliation energies lay within the wide scatter of measurements for three crystals and 35% under the one measurement for a fourth, the gaps of 11 monolayers were on average a fifth narrower than tunnelling spectra give on a substrate (which itself narrows them), and the ionisation energies of three dichalcogenides were within 0.15 eV of the usual values on a substrate, so that with the narrow gaps their affinities came out 0.4 to 0.6 eV too large, while wide-gap BN's ionisation energy was 1.5 eV too small. Those tests were all without HSE06."}, "notes": ["The layer's other figures leave out spin–orbit coupling.", "The shortest contact between the crystal's layers is Te–Te.", "The layer was relaxed with about 14 Å of vacuum between its images, keeping its symmetry, and wasn't tested for distortions or unstable vibrations. Its cell is converged to about 0.3% by its stress, with any steps made between relaxations in fixed cells.", "The space group and the ground state are the bulk crystal's, as are the sizes of the errors in the later notes, though their warnings about the method hold for the layer too.", "The remaining notes are on the crystal's structure and ground state.", "Without spin–orbit coupling, a narrow gap in r²SCAN+rVV10 of a compound of Sb, Te, Hg or Tl can be too wide as well as too narrow.", "With spin–orbit coupling a gap in r²SCAN+rVV10 is usually too narrow, so it needn't be nearer the real one than the gap without."], "caution": "Some of these results are doubtful; see the notes after them.", "structure": {"free_layer": {"layer_group_in_its_standard_setting": "p-6m2", "cell": {"a": 3.537, "b": 3.537, "gamma": 120.0}, "columns": ["element", "x", "y", "height_Å"], "atoms": [["Mo", 0.0, 0.0, 0.0], ["Te", 0.6667, 0.3333, -1.795], ["Te", 0.6667, 0.3333, 1.795]], "relaxed_in": "r²SCAN+rVV10"}, "bulk_crystal": {"cell": {"a": 3.537, "c": 7.83}, "sites": [["Mo", "1a", 0, 0, 0], ["Te", "2h", "1/3", "2/3", 0.2294]], "relaxed_in": "r²SCAN+rVV10", "starting_structure": "a calculated one from the Alexandria database"}}, "values": {"exfoliation_energy_meV_per_Å2": 13.7, "exfoliation_energy_meV_per_atom": 50, "exfoliation_energy_from_a_better_stacking_meV_per_Å2": 22.1, "layer_band_gap_eV": 1.18, "layer_gap_is_direct": true, "layer_valence_top_at": "K", "layer_conduction_bottom_at": "K", "layer_band_gap_hse06_eV": 1.52, "layer_band_gap_with_spin_orbit_eV": 1.04, "layer_ionisation_energy_eV": 5.07, "layer_electron_affinity_eV": 3.89, "layer_magnetic_order": "none", "layer_thickness_between_outermost_nuclei_Å": 3.59, "layer_strain_when_freed_percent": 0.0, "layer_spacing_in_the_crystal_Å": 7.83, "shortest_contact_between_layers_Å": 4.24}, "ground_state": {"method": "r²SCAN+rVV10", "program": "dft", "energy_above_hull_meV_per_atom": 34, "magnetic_order": "none"}, "notes_on_the_results": {"notes": ["By an estimate from runs of rigid layers, the crystal would gain 8.4 meV/Å² by sliding its layers to another stacking.", "Where the edges lie is less sure than the gap, since other valleys may come close.", "In HSE06, by the DFT code, at the same positions and without spin–orbit coupling, the layer's gap is 1.52 eV, direct or nearly so. The crystal's gap in HSE06 is 1.44 eV.", "In the DFT code's r²SCAN+rVV10, the layer's gap is 1.04 eV with spin–orbit coupling and 1.18 eV without.", "The remaining notes are on the crystal's structure and ground state.", "The crystal lies 34 meV per atom above another structure of this formula, a measured one (COD 9009147) in space group P6_3/mmc."]}, "run_times": {"this_property": ["r²SCAN+rVV10 single point, 19 runs (3 atoms): from 5 s to 11 s (both of those: 196 k-points) on 4 vCPUs (AMD EPYC), summing to 2.3 min.", "r²SCAN+rVV10 relaxation in a fixed cell, 2 runs (3 atoms, 49 k-points, cell with vacuum, 4 steps): 6 to 8 s each on 4 vCPUs (AMD EPYC).", "r²SCAN+rVV10 single point with band energies, 4 runs (3 atoms, 49 k-points, cell with vacuum): from 7 s (bands at 12 k-points) to 11 s (bands at 53 k-points) on 4 vCPUs (AMD EPYC), summing to 35 s.", "HSE06 single point with band energies, 2 runs (3 atoms, bands at 3 k-points): 15 s (256 k-points) and 18 s (128 k-points, cell with vacuum) on 16 vCPUs (AMD EPYC).", "r²SCAN+rVV10+SOC single point with band energies (3 atoms, 72 k-points, bands at 11 k-points, cell with vacuum): 14 s on 4 vCPUs (AMD EPYC).", "r²SCAN+rVV10+SOC single point with band energies (3 atoms, 72 k-points, with a search for the band edges over many further k-points, cell with vacuum): 5 s on 16 vCPUs (AMD EPYC).", "Together these used 23 vCPU-minutes."]}}